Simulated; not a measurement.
{"formula": "C8H8N2OS", "space_group": "P-1", "property": "refractive index and optical absorption", "method": {"name": "r²SCAN+rVV10 by independent particles, moved to HSE06's gap, without excitons, local fields, phonons or spin–orbit coupling", "program": "dft", "known_error": "In our tests on three crystals of molecules or rare-gas atoms the refractive index was 6 to 9% too high, partly because their relaxed cells are denser than the measured ones."}, "notes": ["Local fields, which are strong in a molecule or a molecular ion, would lower the index most along its bonds, and can halve the birefringence, though they hardly changed a carbonate's.", "The onsets rest on HSE06's gap, which is too narrow in such crystals, and leave out excitons, which lower a real edge and so take back much of that error, or reverse it. In our two tests, that gap lay 0.3 and 0.4 eV above the measured edge of absorption.", "Coordinates of k are in the reciprocal axes of the conventional cell.", "The remaining notes are on the crystal's structure and ground state.", "In a crystal of molecules, the gap in r²SCAN+rVV10 was typically 35 to 45% narrower than by G₀W₀ in our tests."], "values": {"refractive_index_at_long_wavelengths": 1.92, "electronic_permittivity": 3.68, "refractive_index_at_589_nm": 2.0, "refractive_index_at_589_nm_by_polarisation": {"at 32° from a": 1.6, "at 44° from b": 1.96, "at 46° from b": 2.37}, "birefringence_at_long_wavelengths": 0.643, "birefringence_at_589_nm": 0.776, "abbe_number": 14, "onset_of_direct_absorption_at_1_per_μm_eV": 3.76, "onset_above_band_gap_eV": 0.06, "onset_of_direct_absorption_at_10_per_μm_eV": 3.98, "direct_absorption_at_589_nm_per_μm": 0, "efficiency_of_an_ideal_solar_cell_0.5_μm_thick_by_direct_absorption_percent": 0.4}, "structure": {"cell": {"a": 7.246, "b": 7.636, "c": 8.754, "alpha": 90.73, "beta": 113.96, "gamma": 118.96}, "sites": [["C", "2i", 0.0953, 0.0773, 0.2561], ["C", "2i", 0.1139, 0.7373, 0.1705], ["C", "2i", 0.1122, 0.2621, 0.2995], ["C", "2i", 0.1888, 0.9931, 0.3845], ["C", "2i", 0.2236, 0.3588, 0.4734], ["C", "2i", 0.2959, 0.0862, 0.5602], ["C", "2i", 0.3093, 0.2692, 0.6009], ["C", "2i", 0.3697, 0.5605, 0.7341], ["H", "2i", 0.0012, -0.0044, 0.1211], ["H", "2i", 0.0766, 0.3296, 0.9161], ["H", "2i", 0.0303, 0.3212, 0.1996], ["H", "2i", 0.1548, 0.6177, 0.1712], ["H", "2i", 0.2226, 0.8628, 0.1278], ["H", "2i", 0.2348, 0.6437, 0.5053], ["H", "2i", 0.3586, 0.0145, 0.658], ["H", "2i", 0.4568, 0.3657, 0.8766], ["O", "2i", 0.1741, 0.8109, 0.3451], ["N", "2i", 0.2661, 0.538, 0.5606], ["N", "2i", 0.3973, 0.3973, 0.7582], ["S", "2i", 0.4464, 0.7524, 0.8885]], "relaxed_in": "r²SCAN+rVV10", "starting_structure": "a measured one from the Crystallography Open Database"}, "ground_state": {"method": "r²SCAN+rVV10", "program": "dft", "energy_above_hull_meV_per_atom": 188, "magnetic_order": "none"}, "notes_on_the_results": {"notes": ["Every transition is moved up by 0.70 eV, which makes the least direct gap 3.73 eV, as in HSE06. The band gap in HSE06 is 3.70 eV, and without phonons nothing is absorbed between the two.", "The transition across r²SCAN+rVV10's least direct gap, at a point near k = (−0.28, 0.35, 0.4), is weak: its Kane energy 2|p|²/m is 0.05 eV, as a mean over polarisations. The first transition at that point whose mean Kane energy is 1 eV or more lies 0.29 eV higher.", "Some polarisation reaches 1 per μm at 3.74 eV, and at 4.06 eV all of them do, a spread of 0.32 eV. The first polarisation lies at 43° from b and the last at 47° from a, 79° apart.", "Up to 11 eV, the mean ε₂, smoothed by 0.1 eV, has 5 peaks, of which the lowest in energy and the most prominent are 9.3 at 4.2 eV, 2.8 at 5.2 eV, 3.8 at 6.2 eV and 2.6 at 8.6 eV."]}, "run_times": {"this_property": ["HSE06 single point with band energies (40 atoms, 3×3×3 k-mesh, bands at 10 k-points): 25 s on 16 vCPUs (AMD EPYC).", "r²SCAN+rVV10 single point with independent-particle optics (40 atoms, 48 k-points, 24-point k-mesh for the optics, 156 bands, k·p interpolation between the k-points): 23 s on 16 vCPUs (AMD EPYC).", "r²SCAN+rVV10 single point with independent-particle optics (40 atoms, 48 k-points, 1 k-point for the optics, 56 empty bands): 24 s on 16 vCPUs (AMD EPYC).", "Together these used 19 vCPU-minutes."]}}